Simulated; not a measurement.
{"formula": "Rb6H5Cl", "space_group": "C2/m", "property": "effective masses", "method": {"name": "r²SCAN+rVV10 without spin–orbit coupling or phonons, as the bare bands' conductivity masses, averaged over each edge's carriers at 300 K", "program": "The DFT code and BoltzTraP2 26.3.1", "known_error": "In our tests against HSE06 with spin–orbit coupling, r²SCAN's mean masses were 8% off for the electrons of 12 semiconductors and 13% off for the holes of nine, which were mostly too light."}, "notes": ["A carrier's mass is the harmonic mean over directions.", "The distance to the next band is the least at one k-point, among the states within 0.1 eV of the edge.", "Coordinates of k are in the reciprocal axes of the conventional cell.", "The remaining notes are on the crystal's structure and ground state.", "The gap in r²SCAN+rVV10 is typically 20 to 30% too narrow, by our tests."], "structure": {"cell": {"a": 7.457, "b": 12.915, "c": 7.444, "beta": 109.5}, "sites": [["Rb", "4i", 0.2385, 0, 0.7641], ["Rb", "8j", 0.2377, 0.1756, 0.2443], ["H", "2a", 0, 0, 0], ["H", "4g", 0, 0.3351, 0], ["H", "4h", 0, 0.1671, 0.5], ["Cl", "2d", 0, 0.5, 0.5]], "relaxed_in": "r²SCAN+rVV10", "starting_structure": "a calculated one from the Alexandria database"}, "values": {"electron_mass_mₑ": 0.86, "electron_masses_by_direction_mₑ": {"at 6° from the normal to the ab plane": 0.8, "at 6° from a": 0.86, "along b": 0.93}, "electron_density_of_states_mass_mₑ": 2.0, "effective_density_of_conduction_states_at_300_K_per_cm3": 6.9e+19, "conduction_bottom_at": "zone-boundary point k = (0, 1, 0)", "distance_to_the_next_conduction_band_eV": 0.38, "hole_mass_mₑ": 2.2, "hole_masses_by_direction_mₑ": {"at 13° from the normal to the ab plane": 1.4, "at 13° from a": 2.3, "along b": 4.0}, "hole_density_of_states_mass_mₑ": 3.2, "effective_density_of_valence_states_at_300_K_per_cm3": 1.5e+20, "valence_top_at": "Γ", "distance_to_the_next_valence_band_eV": 0.05}, "ground_state": {"method": "r²SCAN+rVV10", "program": "dft", "energy_above_hull_meV_per_atom": 11, "magnetic_order": "none"}, "notes_on_the_results": {"notes": ["The conduction band comes within 0.02 eV of its bottom at Γ too."]}, "run_times": {"this_property": ["r²SCAN+rVV10 single point with band energies, 5 runs (12 atoms, 3×3×3 k-mesh): from 5 s (bands at 55 k-points) to 11 s (bands at 320 k-points) on 16 vCPUs (Intel Xeon), summing to 42 s.", "BoltzTraP2, band interpolation and Boltzmann transport (12 atoms, 6 bands, 570 irreducible k-points): 5 s on 4 vCPUs (AMD EPYC).", "Together these used 12 vCPU-minutes."]}}